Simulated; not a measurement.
{"formula": "C5HN7", "space_group": "P2_1/c", "property": "refractive index and optical absorption", "method": {"name": "r²SCAN+rVV10 by independent particles, moved to HSE06's gap, without excitons, local fields, phonons or spin–orbit coupling", "program": "dft", "known_error": "In our tests on three crystals of molecules or rare-gas atoms the refractive index was 6 to 9% too high, partly because their relaxed cells are denser than the measured ones."}, "notes": ["Local fields, which are strong in a molecule or a molecular ion, would lower the index most along its bonds, and can halve the birefringence.", "The onsets rest on HSE06's gap, which is too narrow in such crystals, and leave out excitons, which lower a real edge and so take back much of that error, or reverse it. In our two tests, that gap lay 0.3 and 0.4 eV above the measured edge of absorption.", "Coordinates of k are in the reciprocal axes of the conventional cell.", "The remaining notes are on the crystal's structure and ground state.", "In a crystal of molecules, the gap in r²SCAN+rVV10 was typically 35 to 45% narrower than by G₀W₀ in our tests."], "structure": {"cell": {"a": 7.218, "b": 12.68, "c": 9.223, "beta": 127.82}, "sites": [["C", "4e", 0.015, 0.244, 0.5029], ["C", "4e", 0.0144, 0.5772, 0.1615], ["C", "4e", 0.0764, 0.6796, 0.1494], ["C", "4e", 0.2026, 0.22, 0.6863], ["C", "4e", 0.263, 0.6704, 0.7269], ["H", "4e", 0.3751, 0.7128, 0.4292], ["N", "4e", 0.04, 0.5082, 0.8356], ["N", "4e", 0.1032, 0.6625, 0.547], ["N", "4e", 0.2538, 0.7372, 0.2952], ["N", "4e", 0.3575, 0.2008, 0.8368], ["N", "4e", 0.4317, 0.5157, 0.7734], ["N", "4e", 0.4331, 0.5982, 0.8455], ["N", "4e", 0.4527, 0.0623, 0.2271]], "relaxed_in": "r²SCAN+rVV10", "starting_structure": "a measured one from the Crystallography Open Database"}, "values": {"refractive_index_at_long_wavelengths": 1.86, "electronic_permittivity": 3.47, "refractive_index_at_589_nm": 1.94, "refractive_index_at_589_nm_by_polarisation": {"at 5° from a": 1.61, "nearly perpendicular to the ab plane": 1.95, "along b": 2.21}, "birefringence_at_long_wavelengths": 0.521, "birefringence_at_589_nm": 0.602, "abbe_number": 14, "onset_of_direct_absorption_at_1_per_μm_eV": 3.7, "onset_above_band_gap_eV": 0.01, "onset_of_direct_absorption_at_10_per_μm_eV": 3.85, "direct_absorption_at_589_nm_per_μm": 0, "efficiency_of_an_ideal_solar_cell_0.5_μm_thick_by_direct_absorption_percent": 0.6}, "ground_state": {"method": "r²SCAN+rVV10", "program": "dft", "energy_above_hull_meV_per_atom": 446, "magnetic_order": "none"}, "notes_on_the_results": {"notes": ["Every transition is moved up by 0.77 eV, which makes the least direct gap 3.70 eV, as in HSE06. That is also its band gap, to within 0.02 eV.", "The transition across r²SCAN+rVV10's least direct gap, at a point near k = (0.41, 0, 0.1), is weak: its Kane energy 2|p|²/m is 0.45 eV, as a mean over polarisations. The first transition at that point whose mean Kane energy is 1 eV or more lies 0.33 eV higher.", "Some polarisation reaches 1 per μm at 3.70 eV, and at 3.93 eV all of them do, a spread of 0.23 eV. The first polarisation lies along b and the last at 18° from a, 90° apart.", "Up to 11 eV, the mean ε₂, smoothed by 0.1 eV, has 5 peaks, of which the lowest in energy and the most prominent are 5.1 at 4.1 eV, 7.5 at 5.0 eV, 3.7 at 5.9 eV and 6.0 at 7.3 eV."]}, "run_times": {"this_property": ["HSE06 single point with band energies (52 atoms, 20 k-points, bands at 8 k-points): 79 s on 32 vCPUs (Intel Xeon).", "r²SCAN+rVV10 single point with independent-particle optics (52 atoms, 36 k-points, 18-point k-mesh for the optics, 259 bands, k·p interpolation between the k-points): 21 s on 16 vCPUs (AMD EPYC).", "r²SCAN+rVV10 single point with independent-particle optics (52 atoms, 36 k-points, 1 k-point for the optics, 79 empty bands): 19 s on 16 vCPUs (AMD EPYC).", "Together these used 53 vCPU-minutes."]}}